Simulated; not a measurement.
{"formula": "Ca3SiO", "space_group": "Pnma", "property": "point defect", "of": {"defect": "N on Si's site"}, "method": {"name": "DD-RSH-CAM supercell at one k-point, with the atoms held where r²SCAN left them after a search in PBEsol, and corrected for its size", "program": "VASP 6.6.1, with our DFT code for the band gap and the permittivities, and pydefect 0.10.1 for the correction", "known_error": "Seventeen donors' levels were 0.19 eV from measured ones on average, but the six deeper than 0.1 eV were 0.4 off and the worst 1.7."}, "notes": ["Those differ slightly, which adds to the error of any difference between the runs, and can by itself fail a check.", "Only the nearest neighbours are listed, so longer bonds may be left out.", "In our tests on nine oxides of Zn, Cd or main-group metals, DD-RSH-CAM's gap was always wider than the measured one, by 0.7 eV on average. So this gap may be too wide, and levels may lie nearer one edge or both than is given."], "caution": "Some of these results are doubtful; see the notes after them.", "structure": {"cell": {"a": 6.638, "b": 9.396, "c": 6.656}, "sites": [["Ca", "4c", -0.0016, 0.25, 0.035], ["Ca", "8d", 0.2366, 0.5177, 0.2634], ["Si", "4c", 0.0055, 0.25, 0.5009], ["O", "4a", 0, 0, 0]], "relaxed_in": "r²SCAN", "starting_structure": "a measured one from the Crystallography Open Database"}, "values": {"host_band_gap_eV": 0.54, "stable_charges": [1, 0], "transition_levels": [{"charges": "+1/0", "above_valence_band_eV": 0.33, "below_conduction_band_eV": 0.2}]}, "ground_state": {"method": "r²SCAN", "program": "our DFT code", "energy_above_hull_meV_per_atom": 0, "magnetic_order": "none"}, "notes_on_the_results": {"notes": ["Charges from +1 to −1 were calculated, in a supercell of 80 atoms whose images lie 13.3 Å apart. There, at one mean-value k-point, away from Γ, VASP relaxed eleven defect structures with PBEsol, and then, with r²SCAN, the best at each charge that the defect held. A relaxation stops, often at its first step in the second functional, once it is predicted to gain under 4 meV more in the first or 8 meV in the second, and that gain is counted. One that runs out of steps may have up to 50 meV left. The size correction (after Kumagai and Oba) uses a static permittivity of 28 to 32 by axis, from our DFT code's perturbation theory with r²SCAN. That functional gives this crystal a direct gap of only 0.33 eV, so the permittivity is a rough one, from a coarse k-mesh that avoids the points of high symmetry.", "VASP then ran DD-RSH-CAM on three of the defect's structures and on the perfect cell, with the atoms held. Those are the states that were stable in r²SCAN or might become so, and the hybrid hasn't tested any other charge. The valence-band top is the perfect cell's highest level, moved by r²SCAN's step from its k-point to the true top, and the gap of 0.5 eV is DD-RSH-CAM's by our DFT code. DD-RSH-CAM's share of exact exchange falls from 100% at short range to 7% at long range, which is the inverse of the crystal's electronic permittivity, and is half way between at 0.4 Å.", "As the Fermi level rises through the gap, the defect's charge goes from +1 to 0. (+1/0) lies 0.33 eV above the valence-band top and 0.20 eV below the conduction-band bottom. No negative state was found to be stable in the gap (though the crossing (0/−1) lies only 0.27 eV inside the conduction band).", "Counting from the valence-band top, the study from r²SCAN's energies, in HSE06's gap of 0.6 eV, has (+1/0) at 0.43 eV. That puts (+1/0) 0.19 eV below HSE06's conduction-band bottom.", "At a charge of +1, it has 6 Ca at 2.43 to 3.12 Å, where Si had 12 Ca at 3.10 to 3.56 Å (of which 6 Ca are now 3.90 to 4.36 Å away), and lies 1.0 Å off the site. At a charge of 0, with one unpaired electron and 52% of the atoms' spin on one N, it has 5 Ca at 2.38 to 2.41 Å, where Si had 12 Ca at 3.10 to 3.56 Å (of which 7 Ca are now 3.66 to 4.74 Å away), and lies 1.4 Å off the site.", "The remaining notes are on the crystal's structure and ground state.", "In r²SCAN, a gap as narrow as this crystal's is often half the real one, or less."]}, "run_times": {"this_property": ["Our DFT code, r²SCAN DFPT permittivity and Born charges with their ground state (20 atoms, 96 k-points, 968-point k-mesh for the density and further k-points of its own for the field's response): 5.1 min on 16 vCPUs (AMD EPYC).", "Our DFT code, RPA@r²SCAN dielectric matrix at one q-point with its ground state (20 atoms, 2 k-points, 1,732 empty bands, 150 eV screening cutoff): 73 s on 16 vCPUs (AMD EPYC).", "Our DFT code, DD-RSH-CAM single point (20 atoms, 32 k-points): 3.5 min on 16 vCPUs (AMD EPYC).", "Our DFT code, r²SCAN single point (20 atoms, 24 k-points): 11 s on 4 vCPUs (AMD EPYC).", "Our DFT code, HSE06 single point (20 atoms, 32 k-points): 1.8 min on 16 vCPUs (AMD EPYC).", "Our DFT code, r²SCAN single point with band energies (20 atoms, 54 k-points, bands at 4 k-points): 20 s on 4 vCPUs (AMD EPYC).", "Our DFT code, r²SCAN DFPT permittivity and Born charges with their ground state (20 atoms, 24 k-points): 2.4 min on 16 vCPUs (AMD EPYC).", "Our DFT code, r²SCAN DFPT Γ-point phonons with their ground state (20 atoms, 24 k-points): 23 min on 16 vCPUs (AMD EPYC).", "pydefect, finite-size charge corrections, 12 runs: 2 to 4 s each on 4 vCPUs, summing to 30 s.", "Its runs, timed or not, include those on the perfect crystal, and the semilocal search for the defect's structures."]}}